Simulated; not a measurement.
{"formula": "BiTeI", "space_group": "P3m1", "property": "relaxed structure and ground state", "method": {"name": "r²SCANh", "program": "dft", "in_general": "The crystal is relaxed with density functional theory in a plane-wave PAW code, using r²SCANh, a hybrid of r²SCAN with a tenth of exact exchange, with spin. DFT starts from a learned potential's guess (PET-MAD or PET-OMat) where that lies near the starting structure, and from the starting structure too where the guess goes far. A few collinear magnetic orders are tried wherever a moment survives, and the relaxation keeps the starting symmetry unless such an order lowers it. All this is at 0 K, for perfectly ordered crystals, without zero-point energy, spin–orbit coupling, a Hubbard U or long-range dispersion forces. Here r²SCAN relaxes each crystal first and searches its magnetic orders. r²SCANh then relaxes it again on a coarser k-mesh, and its energy is corrected to the usual mesh by the change that r²SCAN shows between the two. That leaves an error of about 2 meV per atom in an insulator, and up to 20 in a metal. Where both functionals give a crystal no moments and a gap of over 0.15 eV, and r²SCAN shows that the coarser mesh displaces its structure, that is corrected in the same way.", "caveats": ["Spin–orbit coupling, which is left out, may narrow this gap. In our tests on 266 insulators with bismuth, pooled over methods from PBE and r²SCAN to hybrids and G₀W₀, it took 0.45 eV off the gap in the median, and up to 1.7.", "It is sometimes given in P3, a subgroup of this structure's P3m1."]}, "values": {"volume_Å3_per_atom": 40.22, "density_g_per_cm3": 6.38, "formation_energy_eV_per_atom": -0.425, "band_gap_eV": 1.93, "least_direct_gap_eV": 2.03, "magnetic_order": "none"}, "structure": {"cell": {"a": 4.386, "c": 7.244}, "sites": [["Bi", "1a", 0, 0, 0], ["Te", "1b", "1/3", "2/3", 0.2319], ["I", "1c", "2/3", "1/3", 0.7113]], "relaxed_in": "r²SCANh", "starting_structure": "a calculated one from the Materials Project", "before_relaxation": {"space_group": "P3m1", "cell": {"a": 4.396, "c": 7.223}, "sites": [["Bi", "1a", 0, 0, 0], ["Te", "1b", "1/3", "2/3", 0.2345], ["I", "1c", "2/3", "1/3", 0.7102]]}}, "notes_on_the_results": {"notes": ["Relaxed BiTeI: space group P3m1, 3 atoms in the primitive cell, 40.22 Å³ per atom, 6.38 g/cm³", "Neighbours: Bi has 3 Te at 3.04 Å and 3 I at 3.28 Å [BiTe₃I₃ octahedron, angles 84 to 92°]. Te has 3 Bi at 3.04 Å. I has 3 Bi at 3.28 Å.", "The strongest bonds, judged by their lengths, form layers, and the shortest contact between those is Te–I at 4.30 Å.", "Formation energy: −0.425 eV per atom, from rhombohedral Bi (space group R-3m), trigonal Te (space group P3_121) and solid I₂ (space group Cmce).", "Magnetism: no moments.", "r²SCAN had relaxed the crystal to 40.57 Å³ per atom.", "Band gap (r²SCANh): 1.93 eV, indirect, from a point near k = (0.05, 0.05, 0.5) to A. At their nearest, the two edges' k-points lie 0.15 Å⁻¹ apart. The least direct gap is 2.03 eV, at A. Spin–orbit coupling, which is left out, may narrow this gap. In our tests on 266 insulators with bismuth, pooled over methods from PBE and r²SCAN to hybrids and G₀W₀, it took 0.45 eV off the gap in the median, and up to 1.7. On this structure r²SCAN's gap is 1.56 eV, and its least direct gap is 1.65 eV. Here k is in the reciprocal axes of the conventional cell."]}, "run_times": {"this_calculation": ["r²SCAN single point, 3 runs (3 atoms): from 9 s (75 k-points) to 24 s (108 k-points, spin-polarised) on 4 vCPUs (Intel Xeon), summing to 48 s.", "r²SCAN relaxation, 2 runs (3 atoms): 25 s (375 k-points, 3 steps) and 28 s (108 k-points, 8 steps) on 4 vCPUs (Intel Xeon).", "r²SCANh relaxation (3 atoms, 75 k-points, 5 steps): 57 s on 16 vCPUs (Intel Xeon).", "r²SCAN single point with band energies, 3 runs (3 atoms, 108 k-points): from 5 s (bands at 18 k-points) to 10 s (bands at 70 k-points) on 4 vCPUs (Intel Xeon), summing to 24 s.", "r²SCANh single point with band energies (3 atoms, 108 k-points, bands at 2 k-points): 27 s on 16 vCPUs (Intel Xeon).", "Together these used 31 vCPU-minutes."]}}